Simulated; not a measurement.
{"formula": "Na4CaCl6", "space_group": "Cmcm", "property": "relaxed structure and formation energy", "method": {"name": "r²SCAN", "program": "dft", "known_error": "On oxides and halides in our tests, it missed measured formation enthalpies by 0.07 eV per atom and volumes by 1% on average. Its competing phases and elements may have used any of our builds. Put on one zero, their energies agreed within 0.13 meV per atom in nine of ten, but about one magnetic run in fifty ended in another state."}, "notes": ["A learned potential took the relaxation's first steps, and DFT finished it. No distortion of lower symmetry was looked for, except any that an order of spins or orbitals brings, so the crystal may be unstable against one.", "The hull is built from a list of measured and predicted phases of these elements, in the same method. Most of those were relaxed by a learned potential and then loosely by DFT, which in a few left the potential's cell as it was.", "A label such as Na1 counts that element's sites, in the structure's order.", "The formation energy is relative to bcc Na, fcc Ca and Cl₂ molecules.", "Our list of phases has no other structure of this formula, so none was compared.", "The gap of a halide in r²SCAN is typically 25 to 35% too narrow, by our tests."], "values": {"formation_energy_eV_per_atom": -2.255, "energy_above_hull_meV_per_atom": 18, "cohesive_energy_eV_per_atom": 3.54, "band_gap_eV": 5.59, "gap_is_direct": false, "least_direct_gap_eV": 5.72, "density_g_per_cm3": 2.27, "volume_Å3_per_atom": 22.93, "magnetic_order": "none", "dimensions_of_bonding": 3, "is_polar": false, "nearest_neighbours_Å": {"Na–Cl": 2.73, "Ca–Cl": 2.74}, "neighbours": {"Na1 and Na2": "6 Cl at 2.73 to 2.85 Å [NaCl₆ octahedron, angles 85 to 95°]", "Ca": "8 Cl (2 at 2.74, 4 at 2.86 and 2 at 3.59 Å)", "Cl1": "6 Na (4 at 2.78 and 2 at 2.82 Å)", "Cl2": "2 Ca at 2.74 Å and 2 Na at 2.79 Å", "Cl3": "5 Na (2 at 2.73, 2 at 2.76 and 1 at 2.79 Å) and 1 Ca at 3.59 Å", "Cl4": "3 Na (1 at 2.77 and 2 at 2.85 Å) and 2 Ca at 2.86 Å"}, "shortest_distances_of_other_pairs_Å": {"Na–Na": 3.81, "Ca–Ca": 3.87}, "lowest_mixture_of_other_formulas": [{"formula": "NaCl", "space_group": "Fm-3m", "share_of_atoms": 0.727, "formation_energy_eV_per_atom": -2.098, "structure_is_from": "the Materials Project"}, {"formula": "CaCl2", "space_group": "Pbcn", "share_of_atoms": 0.273, "formation_energy_eV_per_atom": -2.74, "structure_is_from": "the Materials Project"}], "energy_above_that_mixture_meV_per_atom": 18}, "structure": {"cell": {"a": 3.869, "b": 13.062, "c": 19.964}, "sites": [["Na", "8f", 0, 0.094, 0.1274], ["Na", "8f", 0, 0.36, 0.0401], ["Ca", "4c", 0, 0.845, 0.25], ["Cl", "4a", 0, 0, 0], ["Cl", "4c", 0, 0.1961, 0.25], ["Cl", "8f", 0, 0.2718, 0.5874], ["Cl", "8f", 0, 0.4451, 0.167]], "relaxed_in": "r²SCAN", "before_relaxation": {"source": "a calculated one from the Alexandria database", "space_group": "Cmcm", "cell": {"a": 3.896, "b": 13.31, "c": 20.342}, "sites": [["Na", "8f", 0, 0.0962, 0.1273], ["Na", "8f", 0, 0.3607, 0.0403], ["Ca", "4c", 0, 0.8485, 0.25], ["Cl", "4a", 0, 0, 0], ["Cl", "4c", 0, 0.2016, 0.25], ["Cl", "8f", 0, 0.2724, 0.586], ["Cl", "8f", 0, 0.4457, 0.1676]]}}, "notes_on_the_results": {"notes": ["Through its 6 Cl, Na1 shares edges with 7 Na and 3 Ca, and corners with 4 Na (Na–Cl–Na 123 to 180°) and 2 Ca. Through its 6 Cl, Na2 shares edges with 10 Na and 2 Ca, and corners with 4 Na (Na–Cl–Na 177 to 180°) and 1 Ca. Through its 8 Cl, Ca shares faces with 2 Ca, edges with 10 Na, and corners with 6 Na.", "The relaxed crystal is itself among the listed phases, one from Alexandria.", "No moments survive from a start with parallel spins.", "The band gap is indirect, from Γ to the zone-boundary point k = (0, 1, 0). The least direct gap lies at Γ. Here k is in the reciprocal axes of the conventional cell."]}, "run_times": {"relaxation_and_ground_state": ["The learned potential PET-MAD, first guess at the structure, which DFT may not use (22 atoms): 10 s on 4 vCPUs (AMD EPYC).", "r²SCAN single point, 2 runs (22 atoms): 11 s (24 k-points, spin-polarised) and 45 s (80 k-points) on 4 vCPUs (Intel Xeon).", "r²SCAN relaxation (22 atoms, 24 k-points, 4 steps): 29 s on 4 vCPUs (Intel Xeon Platinum 8488C).", "r²SCAN single point with band energies, 2 runs (22 atoms, 24 k-points): 12 s (bands at 21 k-points) and 94 s (bands at 82 k-points) on 4 vCPUs.", "Together these used 13 vCPU-minutes."]}}